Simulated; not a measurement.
{"formula": "NbOF3", "space_group": "P4_2/mnm", "property": "refractive index and optical absorption", "method": {"name": "r²SCAN+rVV10 by independent particles, moved to HSE06's gap, without excitons, local fields, phonons or spin–orbit coupling", "program": "dft", "known_error": "In our tests on 54 crystals with direct gaps over 1.2 eV, it missed the refractive index measured below the gap by 3% on average, while Abbe numbers were about a quarter too high, and absorption near the edge was often only half the measured."}, "notes": ["Local fields would lower the index and the absorption most for light polarised perpendicular to its chains.", "The onsets share the error of HSE06's gap. In our tests on 35 oxides of early transition metals to which it gave over 4 eV, HSE06's gap was always wider than the measured one, mostly an edge of absorption, by 1.0 eV on average.", "Coordinates of k are in the reciprocal axes of the conventional cell.", "The remaining notes are on the crystal's structure and ground state.", "In a wide-gap oxide of Ti, V, Nb, Ta, Mo or W, the gap in r²SCAN+rVV10 is typically 0 to 15% below the measured edge of absorption, by our tests."], "structure": {"cell": {"a": 8.324, "c": 3.788}, "sites": [["Nb", "4f", 0.1461, 0.1461, 0], ["O", "4g", 0.3744, 0.6256, 0], ["F", "4g", 0.1042, 0.8958, 0], ["F", "8i", 0.1226, 0.3656, 0]], "relaxed_in": "r²SCAN+rVV10", "starting_structure": "a calculated one from the Materials Project"}, "values": {"refractive_index_at_long_wavelengths": 1.85, "electronic_permittivity": 3.43, "refractive_index_at_589_nm": 1.9, "refractive_index_at_589_nm_by_polarisation": {"across c": 1.72, "along c": 2.21}, "birefringence_at_long_wavelengths": 0.43, "birefringence_at_589_nm": 0.493, "abbe_number": 26, "onset_of_direct_absorption_at_1_per_μm_eV": 5.12, "onset_above_band_gap_eV": 0.23, "onset_of_direct_absorption_at_10_per_μm_eV": 5.15, "direct_absorption_at_589_nm_per_μm": 0, "efficiency_of_an_ideal_solar_cell_0.5_μm_thick_by_direct_absorption_percent": 0.0}, "ground_state": {"method": "r²SCAN+rVV10", "program": "dft", "energy_above_hull_meV_per_atom": 64, "magnetic_order": "none"}, "notes_on_the_results": {"notes": ["Every transition is moved up by 1.04 eV, which makes the least direct gap 5.06 eV, as in HSE06. The band gap in HSE06 is 4.89 eV, and without phonons nothing is absorbed between the two.", "The transition across r²SCAN+rVV10's least direct gap, at a point near k = (0, 0, 0.05), is forbidden or nearly so: its Kane energy 2|p|²/m is under 0.01 eV. The first transition at that point whose mean Kane energy is 1 eV or more lies 0.23 eV higher. But absorption is strong just above that gap, so the transition across the least direct gap doesn't describe the edge.", "Some polarisation reaches 1 per μm at 5.11 eV, and at 5.61 eV all of them do, a spread of 0.50 eV. By axis, it is first reached at 5.61 eV across c and 5.11 eV along c.", "Up to 12 eV, the mean ε₂, smoothed by 0.1 eV, has 5 peaks, of which the lowest in energy and the most prominent are 5.8 at 5.8 eV, 5.7 at 6.3 eV, 3.9 at 8.3 eV and 4.1 at 11.4 eV.", "The remaining notes are on the crystal's structure and ground state.", "The crystal lies 64 meV per atom above another structure of this formula, one from our own calculations in space group Cmcm."]}, "run_times": {"this_property": ["HSE06 single point with band energies (20 atoms, 45 k-points, bands at 7 k-points): 35 s on 16 vCPUs (Intel Xeon).", "r²SCAN+rVV10 single point with independent-particle optics (20 atoms, 72 k-points, 36-point k-mesh for the optics, 158 bands, k·p interpolation between the k-points): 1.7 min on 4 vCPUs (Intel Xeon).", "r²SCAN+rVV10 single point with independent-particle optics (20 atoms, 72 k-points, 1 k-point for the optics, 54 empty bands): 32 s on 4 vCPUs (Intel Xeon).", "Together these used 18 vCPU-minutes."]}}